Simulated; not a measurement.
{"formula": "AgInW2O8", "space_group": "P2/c", "property": "point defect", "of": {"defect": "interstitial H"}, "method": {"name": "r²SCAN supercell at one k-point, searched from several starting structures in PBEsol, corrected for its size, and set against HSE06's band edges", "program": "VASP 6.6.1, with our DFT code for the band edges and the permittivity, and pydefect 0.10.1 for the correction"}, "notes": ["Charges from +1 to −1 were calculated, in a supercell of 96 atoms whose images lie 11.6 Å apart. There, at one mean-value k-point, away from Γ, VASP relaxed twelve defect structures with PBEsol, and then, with r²SCAN, the best at each charge that the defect held. A relaxation stops, often at its first step in the second functional, once it is predicted to gain under 4 meV more in the first or 8 meV in the second, and that gain is counted. One that runs out of steps may have up to 50 meV left. The size correction (after Kumagai and Oba) uses a static permittivity of 11.0 to 17.4 by axis.", "Only its likeliest places were calculated, so a lower one may have been missed. Only the nearest neighbours are listed, so longer bonds may be left out. In such a compound of W, HSE06's gap may be too wide as well as too narrow, and the levels' depths err with it. The edges' error also passes into the formation energies of charged states, and of those with a shallow or localised carrier.", "The remaining notes are on the crystal's structure and ground state.", "r²SCAN puts Cu's and Ag's filled d levels too high, so such a compound's gap is typically 0.8 to 1.5 eV too narrow, and can close."], "caution": "Some of these results are doubtful; see the notes after them.", "structure": {"cell": {"a": 10.271, "b": 5.84, "c": 5.039, "beta": 90.84}, "sites": [["Ag", "2e", 0, 0.186, 0.25], ["In", "2f", 0.5, 0.1858, 0.25], ["W", "4g", 0.2597, 0.3223, 0.7549], ["O", "4g", 0.1476, 0.1319, 0.6197], ["O", "4g", 0.1714, 0.4051, 0.0622], ["O", "4g", 0.369, 0.3961, 0.4514], ["O", "4g", 0.3847, 0.1234, 0.8963]], "relaxed_in": "r²SCAN", "starting_structure": "a calculated one from the Materials Project"}, "values": {"host_band_gap_eV": 3.52, "stable_charges": [1, 0, -1], "transition_levels": [{"charges": "+1/0", "above_valence_band_eV": 2.8, "below_conduction_band_eV": 0.72, "kind": "electron localised at the defect"}, {"charges": "0/-1", "above_valence_band_eV": null, "below_conduction_band_eV": null}], "formation_energy_with_fermi_level_at_valence_band_top_eV": {"+1": -0.93, "0": 1.87, "-1": 5.38}, "formation_energy_with_fermi_level_in_mid_gap_eV": 0.83, "growth_for_these_energies": {"favours_the_defect": "most", "chemical_potentials_from_elements_at_0_K_eV": {"H": -1.05}, "in_equilibrium_with": ["elemental Ag", "solid WO₃ from the Materials Project", "solid InO(OH) from the Materials Project"]}, "unpaired_electrons": {"+1": 0, "0": 1, "-1": 0}, "capture_of_a_carrier": {"charge_before": 0, "captures": "hole", "zero_phonon_line_eV": 2.8, "relaxation_energy_eV": 0.71, "mean_phonon_energy_meV": 77, "huang_rhys_factor": 9.3, "classical_barrier_to_nonradiative_capture_eV": 1.53, "emission_peak_if_radiative_eV": 2.09, "emission_width_at_300_K_eV": 0.58}}, "ground_state": {"method": "r²SCAN", "program": "our DFT code", "energy_above_hull_meV_per_atom": 0, "magnetic_order": "none"}, "notes_on_the_results": {"notes": ["Aligned by the mean electrostatic potential, HSE06's valence-band top lies 0.81 eV below r²SCAN's, and its conduction-band bottom 0.39 eV above r²SCAN's, whose gap is 2.32 eV with the supercell's settings. These values leave out spin–orbit coupling, which narrows the ground state's gap by 0.08 eV. Unless it is said below, a deep level stays put while those edges move, so its depth changes by that edge's shift.", "At the level (+1/0) the electron is localised on a single W (one with 6 O neighbours). Its energy is taken from the orbital that it fills, in the distorted cell with that orbital empty, since r²SCAN would spread it out, and moves with the conduction-band bottom from r²SCAN to HSE06. The level (0/−1) isn't settled, since if the localised electron comes out too deep, it comes out too near the conduction band. The crossing (+1/−1) doesn't depend on that, and lies 3.16 eV above the valence-band top.", "At a charge of +1, it has 1 O at 1.04 Å. At a charge of −1, it has 1 W at 1.68 Å and 1 O at 2.03 Å. At a charge of 0 the defect has the localised electron. 64% of its orbital is on one W. The W's 6 bonds to O, of 1.73 to 2.37 Å, change by between −0.01 and +0.10 Å.", "From H₂ gas at 1000 K and 1 bar, whatever else that would form, H⁺ costs −1.27 eV with the Fermi level at the valence-band top.", "At a charge of 0 the defect can capture a hole from the valence-band top, which frees 2.80 eV. The atoms then move, by 2.2 amu^½ Å in mass-weighted distance, and give 0.71 eV to phonons, so the emission peaks at 2.09 eV. Of that relaxation, 0.22 eV is the correction for the cell's size, mostly for the ions' polarisation beyond it. The motion and its forces are only those within the cell. By the forces that set off that motion, the phonons' mean energy is 77 meV, and so the Huang–Rhys factor is 9.3. That makes the band 0.55 eV wide at half its height in the cold, and 0.58 eV at 300 K. The two states' parabolas cross 1.5 eV up, which is the classical barrier to capture without light. Any error in HSE06's gap passes into these energies. Stiff modes rule the phonons' mean energy, so the Huang–Rhys factor is a lower bound. The hole is taken from its band's edge, though by this method it first traps itself in this crystal, by 0.45 eV, which would lower the zero-phonon line by as much. In our tests in GaN, this method's emission peaks were 0.15 to 0.9 eV too low.", "By this method an electron also traps itself in the perfect crystal, by 0.41 eV, so no more than the rest of its depth binds it to the defect.", "These numbers aren't settled, and are only for information. Counted from the valence-band top, the runs put the level (0/−1) at 3.51 eV.", "H₂ and O₂ are taken as no richer than at 1000 K and 1 bar, and all else is at 0 K. Steam and hydrogen's other gaseous compounds are counted only as solids at 0 K, so in a crystal that hydrogen reduces easily the true formation energy is higher. With the Fermi level less than 0.93 eV above the valence-band top its energy is below zero, so it would form until it had pushed the Fermi level back.", "Another form of this crystal is 3 meV per atom lower, so this one may be unstable to a distortion that this supercell can't hold."], "on_the_method": {"known_error": "This sort of defect wasn't checked systematically, but donors' levels deeper than 0.1 eV were 0.4 eV from measured ones on average, and anion vacancies' 0.6 eV; formation energies were 0.5 eV off for Schottky and Frenkel pairs, nearly all in halides, and a like calculation of neutral oxygen vacancies was 0.8 eV off."}}, "run_times": {"this_property": ["Our DFT code, r²SCAN single point (24 atoms, 36 k-points): 15 s on 4 vCPUs (AMD EPYC).", "Our DFT code, HSE06 single point with band energies (24 atoms, 36 k-points, bands at 6 k-points): 3.8 min on 16 vCPUs (AMD EPYC).", "Our DFT code, r²SCAN single point with band energies (24 atoms, 64 k-points, bands at 4 k-points): 21 s on 4 vCPUs (AMD EPYC).", "Our DFT code, r²SCAN DFPT Γ-point phonons, permittivity and Born charges with their ground state (24 atoms, 48 k-points, further k-points of its own for the field's response): 87 s on 16 vCPUs (AMD EPYC).", "pydefect, finite-size charge corrections, 20 runs: 2 to 4 s each on 4 vCPUs, summing to 54 s.", "Its runs, timed or not, include those on the perfect crystal, and any on an element, but not those behind its hull of competing phases."]}}